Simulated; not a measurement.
{"formula": "ZnPuF5", "space_group": "C2/c", "property": "magnetic ground state among collinear orders", "method": {"name": "r²SCAN", "program": "dft", "known_error": "On compounds of Ce, Yb and the actinides in our tests, it told rightly whether a magnet has a net moment or is an antiferromagnet in 29 of 41, and gave moments to 30 of 43 that have no magnetic order."}, "notes": ["The moments are spins alone, and a site's is that within a sphere whose radius is about 0.4 of its atom's shortest bond.", "The values with spin–orbit coupling rest on a further run, with no atom moved and the spins started along c. All the others leave it out. A small change in an actinide's spin doesn't show that the coupling matters little.", "A partly filled 5f shell has several states in r²SCAN, and a calculation can end in one that is up to 0.1 eV per atom above the lowest, with another gap and another ranking of the magnetic orders.", "The moments on plutonium are the spins alone, without the orbital moment, which opposes the spin and is usually as large or larger. The real moments on plutonium, and their order, may be quite different, or they may vanish. With five 5f electrons plutonium's real moment is about 1 μB at most, and with six it is zero, so a larger spin here doesn't mean a larger real moment.", "r²SCAN puts the filled 5f levels of plutonium too high and the empty ones too low, so the real gap may be much wider than r²SCAN's, as it was by 1.5 to 2 eV in our tests of three dioxides.", "With spin–orbit coupling a gap in r²SCAN is usually too narrow, so it needn't be nearer the real one than the gap without."], "caution": "Some of these results are doubtful; see the notes after them.", "values": {"magnetic_order": "antiferromagnetic", "kind_of_order_is_decided_in_this_method": false, "net_moment_μB_per_formula_unit": 0.0, "site_moments_μB": {"Pu": [4.34, -4.34]}, "with_spin_orbit": {"sizes_of_spin_moments_μB": {"Pu": 4.2}}, "without_it_on_the_same_k_points": {"sizes_of_spin_moments_μB": {"Pu": 4.34}}, "list_of_orders": [{"order": "the ground state's order (spins opposed in all of the Pu–Pu pairs at 4.00 Å and all at 5.32 Å)", "energy_meV_per_magnetic_atom": -0.1}, {"order": "spins opposed in all of the Pu–Pu pairs at 4.00 Å and half at 5.32 Å", "energy_meV_per_magnetic_atom": 0.0}, {"order": "parallel spins", "energy_meV_per_magnetic_atom": 0}, {"order": "spins opposed in half of the Pu–Pu pairs at 4.00 Å and none at 5.32 Å", "energy_meV_per_magnetic_atom": 0.0}]}, "structure": {"cell": {"a": 9.256, "b": 6.695, "c": 7.877, "beta": 115.45}, "sites": [["Zn", "4a", 0, 0, 0], ["Pu", "4e", 0, 0.4485, 0.25], ["F", "4e", 0, 0.09, 0.25], ["F", "8f", 0.0154, 0.3061, 0.9735], ["F", "8f", 0.2333, 0.0283, 0.6229]], "relaxed_in": "r²SCAN", "starting_structure": "a calculated one from the Alexandria database"}, "ground_state": {"method": "r²SCAN", "program": "dft", "energy_above_hull_meV_per_atom": 97}, "notes_on_the_results": {"notes": ["By their coarse meshes of k-points, the list's energies can be several meV off.", "The lowest orders that were compared lie within 1 meV per magnetic atom of each other, so in this method the crystal would order only below about 10 K, if at all, unless other pairs of spins couple more strongly.", "The magnetic order is undecided, since the lowest states are too close to rank with confidence. One of them has a net moment of 5.0 μB per formula unit, and the values are for another. Spins are opposed in all of the Pu–Pu pairs at 4.00 Å and in all at 5.32 Å. The spins form alternating (001) layers, 3.6 Å apart.", "This is the lowest state found from ten collinear starts. The list's distances and energies, per Pu, are from rougher runs with fewer k-points, on the structure relaxed from parallel spins. With the full k-points, and relaxed only where that promised a gain, this state lies 0.1 meV per Pu below parallel spins. Relaxing this order promised next to no gain, so its structure is the one to which the parallel start relaxed. The gap depends on the order: in r²SCAN and on the same k-points, another state, with a net moment of 5.0 μB per formula unit, has a gap that is 0.10 eV narrower. The list leaves out further states, from 0.0 up."]}}